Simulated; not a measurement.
{"compound": "SbCl5", "formula": "Cl5Sb", "g_per_mol": 299.0, "smiles": "[Cl][Sb]([Cl])([Cl])([Cl])[Cl]", "crystal": "The start is a measured structure (Haupt and Seppelt, 2002, Zeitschrift fuer Anorganische und Allgemeine Chemie 628 729; COD 1535166). As it's used here, it's in P6_3/mmc and is made of molecules, with 2 Cl5Sb in a primitive cell.", "method": "Plane-wave PAW DFT in VASP 6.6.1, at 520 eV, without spin–orbit coupling. rev-vdW-DF2 relaxed the crystal, with its cell and in its starting symmetry unless a mode at Γ proved clearly unstable, and the free molecule. r²SCAN-D4, r²SCAN+rVV10 and, in all but the dearest crystals, PBE0-D4 are single points on those structures. The compound is taken to stay this crystal and to evaporate whole: melting, other crystal forms, the loss of a ligand and decomposition weren't calculated, so a value doesn't show that it can be sublimed. Each molecule is in a cube that keeps it over 9 Å from its images, with a dipole correction. The crystal's k-mesh is 2×2×2 for its energies, in a primitive cell of 7.4×7.4×7.9 Å. PBE0's exact exchange is cut off at 7 Å in both phases. No larger or smaller molecule was tried in the vapour. Every method shares rev-vdW-DF2's harmonic vibrations. The crystal has no thermal expansion or disorder, which overstates the entropy of sublimation and the pressure. The gas is ideal, with one conformer and any mirror image. Above its melting point the real pressure is the liquid's, which is lower. The vibrations come from finite differences, of 0.015 Å in the gas and 0.015 Å in the crystal, in a cell of 72 atoms at one k-point, with Phonopy and no dipole–dipole correction. Imaginary modes count as real, and none as under 8 cm⁻¹.", "known_errors": ["In a check against measurements, rev-vdW-DF2 met our marks for enthalpies and temperatures, but missed our mark for changes between like compounds. They're mostly halides, carbonyls, cyclopentadienyls and β-diketonates, with no amide or alkoxide. Some vibrations, single points and gases' shapes were redone after its first scores.", "On 69 measured crystals the enthalpy's mean error was 13% in rev-vdW-DF2, 13% in r²SCAN-D4, 19% in r²SCAN+rVV10 and 11% in PBE0-D4, with biases of +8%, +3%, +17% and +3%. Part of that is the measurements', as two of one compound differ by 13% on average, in the 39 that have several. In rev-vdW-DF2 the change between 92 like pairs was off by 14 kJ/mol (81% of its mean size), with the right sign in 40 of the 53 changes of 10 kJ/mol or more.", "On 29, the kelvins at which a measured pressure is reached were off by 8%, 12%, 8% and 12%, in that order of methods, and the pressures by a mean 1.0, 1.6, 1.0 and 1.7 powers of ten. For the 16 metal-organics, hypothetical packings included, log10 of the calculated pressure over the measured one averaged +1.2, +1.9, +0.1 and +2.4, and 9 M(acac)3's entropies of sublimation were 12 to 20% too high, which r²SCAN+rVV10's high enthalpies offset.", "Hypothetical packings were off by 24% in 25 enthalpies and 15% in 6 temperatures, in rev-vdW-DF2. The worst temperature, ZrBr4's, was off by -44%.", "A second DFT program, our DFT code, repeated 44 early crystals' static energies on the same structures. It differed by a mean 1.5% in r²SCAN+rVV10, but was always lower in rev-vdW-DF2: by 4 to 7% for compounds with carbon, and by up to 18% for halides.", "In small crystals, 680 eV (six tested) or finer grids (five) moved the static energies by 0.6% at most. Another 3 Å on the least vacuum and the mesh's least repeat (eleven) moved them by up to 0.3%, or 2% in SbI3. A larger cell for the vibrations moved six crystals' entropies by up to 1.6%, and their lowest optical modes by up to 7%, but in 39 whose first cell had forces of over 0.04 eV/Å it moved the entropy by up to 6%, and in 17 of those a low mode by 10 to 58%. ", "For a random 30 early molecules of over 35 atoms, a longer search of the gas's shapes, from another seed, gained at most 0.6 kJ/mol (0.3% of the static energy). "], "spin": {"net_unpaired_electrons": "0", "about": "No other spin of the crystal's own molecule was calculated."}, "sublimation": [{"change": "SbCl5, crystal → SbCl5, gas", "static_energy_kJ_per_mol": {"rev-vdW-DF2": 62.0, "r²SCAN-D4": 54.9, "r²SCAN+rVV10": 61.1, "PBE0-D4": 63.3, "range": "8.4 kJ/mol, 14% of their mean size"}, "enthalpy_at_298_K_kJ_per_mol": {"rev-vdW-DF2": 57.1, "r²SCAN-D4": 50.0, "r²SCAN+rVV10": 56.2, "PBE0-D4": 58.4, "range": "8.4 kJ/mol, 15% of their mean size"}, "entropy_at_298_K_and_1_bar_J_per_mol_K": 147, "zero_point_change_kJ_per_mol": -1.1}], "vapour_pressure_over_the_crystal": {"°C": [-50, 0, 25, 50], "log10_Pa": {"rev-vdW-DF2": [-0.7, 1.7, 2.7, 3.4], "r²SCAN-D4": [0.9, 3.1, 3.9, 4.6], "r²SCAN+rVV10": [-0.5, 1.9, 2.8, 3.6], "PBE0-D4": [-1.0, 1.5, 2.4, 3.2], "range": [1.9, 1.6, 1.5, 1.4]}, "K_at_which_it_is_133_Pa_(1_Torr)": {"rev-vdW-DF2": 283, "r²SCAN-D4": 248, "r²SCAN+rVV10": 278, "PBE0-D4": 289, "range": "41 K, 15% of their mean size"}}, "parts_of_the_first_static_energy_kJ_per_mol": {"parting_the_rigid_molecules_in_rev-vdW-DF2": 62.2, "their_relaxing_in_the_gas_in_rev-vdW-DF2": -0.2, "the_D4_term_of_r²SCAN-D4": 36.0, "the_D4_term_of_PBE0-D4": 71.5}, "in_rev-vdW-DF2": {"mean_bonds_Å": {"measured": {"Sb–Cl": 2.296}, "relaxed_crystal": {"Sb–Cl": 2.353}, "gas": {"Sb–Cl": 2.35}}, "crystal": {"stability": "In its first symmetry it had an imaginary mode at Γ, so it was pushed along that and relaxed again. That lowered it by 0.9 kJ/mol, and every value is of this lower form, of which the measured one may be an average.", "density_g_per_cm3": 2.674, "short_contacts_between_molecules_Å": {"Cl···Cl": 3.22, "Sb···Cl": 4.35}, "lowest_optical_modes_at_Γ_cm-1": "8i 3i 18 29 30 36 38 38 40 58 65 75", "space_group": "C222_1", "hall_symbol": "C 2c 2", "cell_Å_and_degrees": [7.39, 12.761, 7.876, 90.0, 90.0, 90.0], "fractional_sites": "Sb 0.5000 0.3368 0.7500; Cl 0.2259 0.4251 0.7150; Cl 0.5000 0.1542 0.7500; Cl 0.5428 0.3382 0.4503"}, "gas": {"SbCl5": {"search": "The learned potential OrbMol-v2 relaxed 8 shaken starts, with any groups turned, and no other isomer tried. DFT relaxed the shape that it has in the crystal's start, and the potential's lowest. They ended within 0.3 kJ/mol.", "dipole_D": 0.0, "symmetry_within_0.3_Å": {"symmetry_number": 6}, "lowest_modes_cm-1": "53 53 152 152 162 162 167 291 330 352 369 369", "structure_Å": "Sb 0.000 0.000 0.000; Cl -0.256 1.931 1.288; Cl 1.771 -1.462 0.426; Cl -1.515 -0.470 -1.714; Cl -1.359 -1.200 1.530; Cl 1.359 1.200 -1.530"}}}, "run_times": ["r²SCAN single point on a molecule, to choose its spin, in VASP (6 atoms): 102 s on 16 vCPUs (AMD EPYC).", "rev-vdW-DF2 relaxation of a crystal and its cell in VASP, 2 runs (12 atoms): 50 to 165 s each on 16 vCPUs (AMD EPYC, Intel Xeon).", "rev-vdW-DF2 force constants of a crystal by finite differences in VASP, 2 runs (72 atoms): 1,010 to 1,261 s each on 16 vCPUs (Intel Xeon).", "phonons and free energies from the force constants, in Phonopy, 2 runs (12 atoms): 3 s each on 4 vCPUs (AMD EPYC, Intel Xeon).", "single points on a crystal, up to r²SCAN+rVV10, in VASP (12 atoms): 84 s on 16 vCPUs (AMD EPYC).", "single points on a crystal, up to PBE0, in VASP (12 atoms): 441 s on 16 vCPUs (AMD EPYC).", "rev-vdW-DF2 single point on a molecule in its crystal's shape, in VASP (6 atoms): 64 s on 16 vCPUs (AMD EPYC).", "a search of a molecule's shapes, with the learned potential OrbMol-v2 (6 atoms): 14 s on 8 vCPUs (AMD EPYC).", "rev-vdW-DF2 relaxation of a molecule in VASP, 2 runs (6 atoms): 123 to 191 s each on 16 vCPUs (AMD EPYC).", "rev-vdW-DF2 force constants of a molecule by finite differences in VASP (6 atoms): 648 s on 16 vCPUs (AMD EPYC).", "single points on a molecule, up to r²SCAN+rVV10, in VASP (6 atoms): 167 s on 16 vCPUs (Intel Xeon).", "single points on a molecule, up to PBE0, in VASP (6 atoms): 106 s on 16 vCPUs (AMD EPYC)."]}